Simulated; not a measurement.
{"formula": "Cs3TlBr4", "space_group": "P2/c", "property": "refractive index and optical absorption", "method": {"name": "r²SCAN with spin–orbit coupling, by independent particles, with the shift that would give HSE06's gap without the coupling, and without excitons, local fields or phonons", "program": "dft", "known_error": "In our tests it missed 15 measured gaps of compounds of Tl, Pb or Bi by 0.4 eV on average, mostly too low, and eight refractive indices were 4% too high."}, "notes": ["Each transition is smeared by 0.1 eV, which limits how well an onset is placed.", "In our tests on five halides of Tl or Pb, HSE06's gap with the coupling was 0.4 to 1.0 eV narrower than the measured one.", "The remaining notes are on the crystal's structure and ground state.", "Without spin–orbit coupling, the gap in r²SCAN+rVV10 of a halide of Tl or Pb is typically about 10% too narrow.", "With spin–orbit coupling a gap in r²SCAN+rVV10 is usually too narrow, so it needn't be nearer the real one than the gap without."], "values": {"refractive_index_at_long_wavelengths": 1.75, "electronic_permittivity": 3.05, "refractive_index_at_589_nm": 1.79, "birefringence_at_long_wavelengths": 0.007, "birefringence_at_589_nm": 0.009, "abbe_number": 23, "onset_of_direct_absorption_at_1_per_μm_eV": 4.47, "onset_above_band_gap_eV": 0.06, "onset_of_direct_absorption_at_10_per_μm_eV": 4.62, "direct_absorption_at_589_nm_per_μm": 0, "efficiency_of_an_ideal_solar_cell_0.5_μm_thick_by_direct_absorption_percent": 0.0}, "structure": {"cell": {"a": 8.652, "b": 10.013, "c": 8.643, "beta": 109.63}, "sites": [["Cs", "2e", 0, 0.123, 0.25], ["Cs", "2e", 0, 0.6295, 0.25], ["Cs", "2f", 0.5, 0.3729, 0.25], ["Tl", "2f", 0.5, 0.8788, 0.25], ["Br", "4g", 0.2562, 0.3662, 0.5092], ["Br", "4g", 0.27, 0.114, 0.9995]], "relaxed_in": "r²SCAN+rVV10", "starting_structure": "a calculated one from the Alexandria database"}, "ground_state": {"method": "r²SCAN+rVV10", "program": "dft", "energy_above_hull_meV_per_atom": 50, "magnetic_order": "none"}, "notes_on_the_results": {"notes": ["Every transition is moved up by 0.47 eV, which without the coupling would make the least direct gap 4.75 eV, as in HSE06. The coupling narrows r²SCAN's least direct gap by 0.34 eV, to 3.94 eV, which the shift makes 4.41 eV. It narrows r²SCAN's band gap by 0.34 eV, and the same change turns the 4.75 eV in HSE06 into 4.41 eV.", "The polarisations' onsets lie close together: their spread, from where one reaches 1 per μm to where all do, is 0.04 eV.", "Up to 11 eV, the mean ε₂, smoothed by 0.1 eV, has peaks of 2.1 at 4.8 eV, 3.0 at 5.5 eV, 3.2 at 6.6 eV and 3.2 at 9.3 eV.", "Without the coupling, by the same functional and shift, absorption would reach 1 per μm at 4.87 eV, which is 0.12 eV above its band gap of 4.75 eV; the spread between polarisations would be 0.24 eV; the index at 589 nm would be 1.78; the Abbe number would be 26.0; a film's efficiency would be 0.0%."]}, "run_times": {"this_property": ["r²SCAN single point (16 atoms, 16 k-points): 14 s on 4 vCPUs (Intel Xeon).", "r²SCAN single point (16 atoms, 60 k-points): 22 s on 16 vCPUs (Intel Xeon).", "r²SCAN single point with band energies, 2 runs (16 atoms, 16 k-points): 12 s (bands at 17 k-points) and 21 s (bands at 59 k-points) on 16 vCPUs (Intel Xeon).", "r²SCAN single point with band energies (16 atoms, 16 k-points, bands at 10 k-points): 29 s on 4 vCPUs (Intel Xeon).", "HSE06 single point with band energies (16 atoms, 8 k-points, bands at 5 k-points): 29 s on 32 vCPUs (Intel Xeon).", "r²SCAN+SOC single point with band energies (16 atoms, 16 k-points, with a search for the band edges over many further k-points): 29 s on 16 vCPUs (Intel Xeon).", "r²SCAN+SOC single point with independent-particle optics (16 atoms, 36 k-points, 288-point k-mesh for the optics, 368 bands): 17 min on 16 vCPUs (Intel Xeon).", "r²SCAN single point with independent-particle optics (16 atoms, 36 k-points, 288-point k-mesh for the optics, 184 bands): 1.9 min on 16 vCPUs (Intel Xeon).", "r²SCAN single point with independent-particle optics (16 atoms, 36 k-points, 184 bands, k·p interpolation between the k-points): 2.0 min on 4 vCPUs (Intel Xeon).", "Together these used 5.9 vCPU-hours."]}}